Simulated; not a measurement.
{"formula": "Ca2RuSn3", "space_group": "P6_3/mmc", "property": "optical response and colour of a metal", "method": {"name": "r²SCAN", "program": "dft", "known_error": "In our tests on 21 metals, its reflectance near 633 nm missed the measured one by 4 percentage points in the median, but by 19 to 28 in copper, TiN and AuAl₂, and in an earlier test by 38 in VN."}, "notes": ["The spectrum is that of independent particles, without local fields or spin–orbit coupling. The free electrons' damping isn't calculated, but taken as 0.1 eV. The transitions between bands are smeared by 0.1 eV, and their lifetimes, which would smooth peaks and dips, are left out.", "A reflectance is a flat surface's at normal incidence, and the colour is that of its mirror reflection in daylight. They and ε are means over polarisations. The film is free-standing and has that mean ε, and the sunlight is AM1.5G. The sphere is far smaller than the wavelength, and a value for a range is a mean over photon energy."], "caution": "Some of these results are doubtful; see the notes after them.", "structure": {"cell": {"a": 6.047, "c": 8.839}, "sites": [["Ca", "4f", "1/3", "2/3", 0.054], ["Ru", "2a", 0, 0, 0], ["Sn", "6h", 0.834, 0.668, 0.25]], "relaxed_in": "r²SCAN", "starting_structure": "a calculated one from the Alexandria database"}, "values": {"unscreened_plasma_energy_of_free_electrons_eV": null, "polarisation_of_plasmon_and_onset": "none, as they are those of the mean ε", "lowest_plasmon_eV": null, "interband_onset_eV": null, "reflectance_percent": {"450 nm": 55, "550 nm": 59, "633 nm": 58, "650 nm": 59}, "permittivity_at_633_nm": {"ε1": 5.6, "ε2": 31}, "interband_ε2": {"0.5 eV": 6.8, "0.75 eV": 10, "1 eV": 17, "1.25 eV": 27, "1.5 eV": 35, "2 eV": 30, "3 eV": 16, "5 eV": 7.6}, "colour_CIELAB": {"L*": 81, "a*": 0, "b*": 3, "C*": 3}, "sunlight_absorbed_by_an_opaque_piece_percent": 44, "daylight_through_a_10_nm_film_percent": 15, "width_of_hyperbolic_range_eV": 0.0, "absorption_of_a_small_sphere_in_water_um2_per_um3": {"400 to 700 nm": 12, "700 to 1350 nm": 2.3}, "mean_interband_ε2_from_800_to_2500_nm": 20}, "ground_state": {"method": "r²SCAN", "program": "dft", "energy_above_hull_meV_per_atom": 71, "magnetic_order": "none"}, "notes_on_the_results": {"notes": ["In this method it is a semimetal, whose few free carriers depend on how the Fermi level is smeared. Their plasma energy comes out about 1.1 eV, which is too rough to count as a value, and the plasmon gets none either.", "Up to 8 eV, the mean ε₂ of the transitions between bands has a local peak of 38 at 1.7 eV. It is already over 1 at 0.3 eV, the lowest energy that is looked at, so no onset is given.", "At 633 nm, depending on the polarisation, it reflects 60% across c and 54% along c, a contrast of 5 points by the unrounded values.", "The absorption of a small sphere of it in water has no strong, clear peak between 0.5 and 5 eV, but rises to 68 μm² per μm³ by 5 eV. The sphere's plasmon needs ε₁ near −3.5 and a small ε₂.", "From 3.76 eV to 4.82 eV, ε₁ is negative for one polarisation and positive for another, and that is the widest of several such stretches. But to count as hyperbolic it has to be larger in size than ε₂ in both, and no such range is 0.05 eV wide. Within that stretch it comes nearest at 3.96 eV, where ε is −2.7 + 9.5i across c and 2.2 + 8.6i along c.", "The remaining notes are on the crystal's structure and ground state.", "The ground state's bands, in r²SCAN, touch or overlap only slightly, and that functional can close a real gap."]}, "run_times": {"this_property": ["r²SCAN single point with independent-particle optics (12 atoms, 245 k-points, 187 bands, k·p interpolation between the k-points): 93 s on 4 vCPUs (AMD EPYC)."]}}